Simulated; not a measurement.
{"material": "amorphous Zn₄₈Ge₃₀Ga₁₂W₁₀ oxide", "nominal_atomic_percent": {"Ga": 4.69, "Ge": 11.72, "O": 60.94, "W": 3.91, "Zn": 18.75}, "how_its_cells_were_made": "The learned potential PET-MAD-S 1.6 cooled 6 melts of about 100 atoms (starting temperature 2800 to 3600 K) at 62 to 80 K/ps, with its pressure corrected to DFT's, to 45% of their starting temperature, and then to 300 K in a few ps. VASP, in r²SCAN+rVV10 without spin, then relaxed each glass's atoms and volume at 0 K. Springs kept the hot anions from pairing. So fast a quench leaves more disorder than a real glass has, and the composition may really crystallise or unmix.", "cell": "Number 3 of 6. One cell's values scatter about the glass's.", "atoms_in_the_cell": {"Ga": 4, "Ge": 12, "O": 61, "W": 4, "Zn": 19}, "structure": {"method": "A learned potential's quench, last relaxed in r²SCAN+rVV10 by our DFT code.", "cubic_cell_side_angstrom": 10.797, "positions_angstrom": {"Ga": [[2.59, 8.28, 8.85], [10.28, 7.0, 6.49], [5.28, 0.87, 3.04], [4.56, 0.14, 7.07]], "Ge": [[2.65, 1.51, 9.25], [3.08, 4.58, 9.73], [1.54, 4.47, 6.79], [4.09, 5.32, 1.99], [5.78, 6.05, 5.18], [0.49, 9.31, 4.79], [5.52, 8.69, 9.36], [8.27, 6.99, 9.2], [6.89, 1.98, 7.54], [10.39, 0.32, 9.83], [9.71, 5.33, 3.86], [1.94, 10.2, 0.72]], "O": [[4.37, 1.95, 9.69], [2.74, 8.99, 10.56], [9.69, 1.85, 10.04], [2.18, 5.94, 10.51], [0.9, 7.48, 8.93], [7.54, 5.89, 10.33], [2.38, 1.0, 0.17], [3.03, 1.13, 7.56], [9.09, 6.3, 7.77], [6.74, 0.24, 0.05], [9.52, 7.56, 10.31], [9.8, 0.5, 6.44], [1.06, 0.5, 8.86], [6.47, 7.36, 4.23], [7.16, 8.29, 8.78], [8.14, 8.65, 6.29], [6.48, 5.77, 6.79], [2.67, 5.1, 8.0], [10.01, 9.57, 3.62], [5.45, 1.77, 6.63], [4.16, 6.48, 5.74], [7.61, 10.34, 4.53], [3.52, 4.3, 3.25], [0.53, 5.21, 3.2], [8.16, 8.19, 2.06], [3.4, 6.91, 2.2], [0.27, 3.38, 7.37], [4.56, 9.68, 5.75], [1.71, 8.12, 4.42], [9.37, 4.3, 5.21], [10.49, 5.02, 10.2], [8.67, 0.1, 1.8], [6.81, 2.51, 9.19], [0.49, 7.42, 1.35], [2.39, 3.58, 5.55], [9.7, 1.76, 4.08], [2.48, 9.11, 7.29], [6.98, 1.83, 3.25], [4.77, 4.77, 9.25], [9.53, 9.86, 8.9], [9.58, 6.9, 4.69], [1.32, 0.0, 5.12], [2.57, 9.94, 2.3], [8.18, 2.91, 6.93], [1.57, 2.13, 2.68], [5.58, 8.47, 0.31], [10.62, 8.84, 6.42], [3.61, 4.15, 0.67], [1.98, 3.14, 9.57], [6.71, 3.13, 0.84], [0.91, 5.96, 6.17], [7.38, 0.24, 7.59], [0.16, 10.16, 0.47], [5.01, 10.21, 8.73], [8.45, 5.12, 2.65], [5.82, 5.46, 1.69], [4.73, 1.52, 1.41], [4.31, 7.52, 8.77], [4.1, 1.45, 4.24], [5.52, 9.87, 2.71], [5.91, 4.41, 4.49]], "W": [[8.82, 10.02, 7.19], [8.46, 0.7, 3.44], [0.43, 6.61, 10.47], [5.9, 1.77, 10.7]], "Zn": [[10.68, 3.29, 9.28], [8.31, 8.23, 4.11], [9.91, 8.92, 1.67], [9.89, 2.52, 5.98], [4.11, 8.66, 1.64], [1.5, 10.77, 7.02], [8.12, 4.82, 6.65], [5.86, 9.19, 4.54], [7.6, 6.47, 1.46], [2.36, 0.72, 3.69], [6.87, 3.93, 2.81], [1.59, 6.86, 2.98], [4.27, 3.27, 4.89], [3.22, 8.19, 5.76], [1.64, 3.71, 3.72], [6.11, 4.69, 10.55], [2.95, 2.48, 1.48], [4.62, 5.9, 7.65], [6.94, 9.52, 1.31]]}}, "density": {"method": "The volume that VASP's r²SCAN+rVV10 gave after the learned potential's quench.", "known_error": "It was 4% from the measured density (root mean square) in 45 oxide glasses and dense films.", "g_per_cm3": 5.42}, "thermal_conductivity": {"method": "Calculated by the harmonic theory of Allen and Feldman, in r²SCAN+rVV10 without spin, by our plane-wave PAW DFT code. That relaxed the cell's atoms again at its volume, to 0.003 eV/Å, and found its force constants by perturbation theory, at 500 eV and Γ. They were interpolated to 4×4×4 wavevectors, with the long-ranged forces of the Born charges. A mode's diffusivity sums its couplings to the others by the heat flux, and we gave that sum's delta function a Gaussian's standard deviation of 1 meV, which is four spacings of the lower half of the modes. The modes have Bose–Einstein statistics, and the structure is frozen at every temperature. Anharmonicity, the long free paths of sound waves, any electrons' heat and a film's interfaces are left out.", "known_error": "It usually reads low, and it failed its check on films. For about 55 bulk oxide glasses at room temperature, it gave a median 0.8 of the measured value, and 0.65 to 1.1 for eight in ten. About a quarter of those were measured as diffusivities, which we multiplied by our own heat capacities. For 19 oxide and nitride films the median was 0.8 too, but that range was 0.5 to 1.6, and it predicted the changes between one laboratory's films no better than assuming none. In–Zn and In–Ga–Zn oxides read 0.45 to 0.75, and no oxide of Hf or Zr could be checked. Other temperatures are nearly unchecked, and the cold values can be much lower still, as Si₃N₄'s was at 100 K.", "at_300_k_w_per_m_k": 0.673, "along_x_y_and_z_at_300_k_w_per_m_k": [0.682, 0.664, 0.673], "by_temperature_w_per_m_k": {"100 K": 0.408, "150 K": 0.521, "200 K": 0.591, "250 K": 0.639, "300 K": 0.673, "400 K": 0.716, "500 K": 0.741, "600 K": 0.757}}, "dielectric_response": {"method": "Perturbation theory in r²SCAN+rVV10 by our DFT code, on a shifted 2×2×2 mesh, with the ions' part from the harmonic modes at Γ. One soft mode can dominate that part in a cell.", "known_error": "These weren't themselves checked against measurements. In 356 oxide cells both constants were a median 2% above those of a method in VASP, whose static constant erred by about 25% against measured oxides. That one was 1.6 to 1.8 times too high for five of nine films with much La or Zr, and only 0.4 to 0.6 of the four highest measured constants, those of Nb₂O₅, SrTa₂O₆, LaLuO₃ and a bismuth borate.", "electronic_dielectric_constant": 3.63, "static_dielectric_constant": 11.2, "mean_born_charges_e": {"Ga": 2.91, "Ge": 3.43, "O": -1.89, "W": 5.04, "Zn": 2.24}}, "run_times": ["r²SCAN+rVV10 relaxation, perturbation theory with a field and Allen–Feldman sums in our DFT code (100 atoms): 576 s on 16 vCPUs (AMD EPYC)."]}